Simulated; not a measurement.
{"title": "GeH₄(g) → GeH₃* + H*, at the two atoms of one dimer (bare Si and bare Si) on Si₀.₇₅Ge₀.₂₅(001)-2×1, strained to the lattice of Si (−1.0%)", "sort": "dissociative adsorption", "process": "epitaxy on Si₀.₇₅Ge₀.₂₅ from the vapour, or its doping, pretreatment or contamination", "equation": "GeH₄(g) → GeH₃* + H*", "surface": "Si₀.₇₅Ge₀.₂₅(001)-2×1, strained to the lattice of Si (−1.0%): rows of dimers, eight to a cell. It is clean. The site is the two atoms of one dimer (Si and Si), which are bare. In the equation, * marks a group on the surface.", "molecules": ["germane"], "series": [{"series": "dissociative adsorption, as the crystal changes (reaction: GeH₄(g) → GeH₃* + H*; face: (001)-2×1; cover of the other sites: none; strain: that of growth on Si; at the two atoms of one dimer (bare Si and bare Si))", "what_changes": "the crystal", "here": "Si₀.₇₅Ge₀.₂₅"}, {"series": "dissociative adsorption, as the reaction changes (crystal: Si₀.₇₅Ge₀.₂₅; face: (001)-2×1; cover of the other sites: none; strain: that of growth on Si; at the two atoms of one dimer (bare Si and bare Si))", "what_changes": "the reaction", "here": "GeH₄(g) → GeH₃* + H*"}, {"series": "dissociative adsorption, as the site's atoms change (reaction: GeH₄(g) → GeH₃* + H*; crystal: Si₀.₇₅Ge₀.₂₅; face: (001)-2×1; cover of the other sites: none; site: the two atoms of one dimer; strain: that of growth on Si)", "what_changes": "the site's atoms", "here": "at the two atoms of one dimer (bare Si and bare Si)"}, {"series": "dissociative adsorption, as the strain changes (reaction: GeH₄(g) → GeH₃* + H*; crystal: Si₀.₇₅Ge₀.₂₅; face: (001)-2×1; cover of the other sites: none; at the two atoms of one dimer (bare Si and bare Si))", "what_changes": "the strain", "here": "that of growth on Si"}], "method": {"slab": "The slab has 7 atomic layers, and was built, before its strain, at the weighted mean of the r²SCAN+rVV10 lattice constants of Si and Ge. Its atoms are in one fixed random arrangement, apart from the site's, and other arrangements would give other values. Its lowest two layers are held, as is the underside's ending of H. The top's reconstruction and cover were chosen, and weren't tested against others. For this record DFT relaxed all but the 64 held atoms of the slab's 144 (Ge₂₇Si₈₅H₃₂), in a periodic cell of 15.37 by 15.37 Å at 90° (2.36 nm²) that is 25 Å high.", "dft": "Plane-wave PAW DFT in our DFT code, with a cutoff of 510 eV (around which the plane waves fade out), the single k-point (0.25, 0.25), Gaussian smearing of 0.02 eV and a dipole correction. Each gas is one molecule in a box, at the same cutoff. Structures were converged on r²SCAN+rVV10's own forces, to 0.03 eV/Å unless a doubt says otherwise, by our optimiser, in which a learned potential only chooses the next point. Each energy is then a single point with a search for lower electronic states, magnetic ones included. The values in HSE06-D3(BJ), rev-vdW-DF2 and RPBE are such single points on r²SCAN+rVV10's structures, and not those methods' own minima or saddles. RPBE has no dispersion term, so can put a state that dispersion binds, as it does a large adsorbed molecule, far too high.", "search": "Paths were searched with the potential PET-MAD (PET-MAD-S 1.6, learned from r²SCAN without spin), with D3(BJ) added. From 2 choices of reacting atoms it relaxed 195 poses with the bonds half made, tried to climb from 10 of them to saddles, and drove the bonds from 20 other starts, and found 14 paths, repeats included. Some of those tries were on this slab with its other bare atoms of group IV capped by H, since the potential can let them catch the fragments. A saddle from there was only a first guess on the bare slab. One of the lowest paths was then tried in DFT. Each saddle has a negative curvature in DFT, and was followed down on both sides. A lower path, or another reaction altogether, may exist. Any barrier between the gas and the path's start wasn't searched for in DFT.", "zero_point_terms": "They are harmonic, from the vibrations of 11 atoms at and around the reacting bonds, with all the others held. Each is for r²SCAN+rVV10's own states, and needn't suit a method whose value is between others.", "warnings": "The optimiser's points go through the program's interface for dynamics, which can warn of a trajectory's energy whenever the search jumps to an unrelated structure. A real change of electronic state at a given structure shows against its single point, and is then listed as a doubt."}, "known_errors": ["This sort of step missed our check against measurements. Against 3 measured activation energies of hydrides' and HCl's sticking on Si(001) and Ge(001), with zero-point terms added and the lowest of our mechanisms for each, r²SCAN+rVV10 was off by 0.33 eV on average (98% of their mean size), and too low in each. On the same structures the error was 0.26 eV (77%) in HSE06-D3(BJ), 0.21 eV (62%) in rev-vdW-DF2, 0.19 eV (57%) in RPBE. An apparent activation energy of sticking is only a rough measure of the saddle's energy from the gas.", "In 94 random steps of this kind, a second search with two to four times the tries found a path more than 0.1 eV lower, or one with no barrier, in 6, where barriers averaged 1.0 eV. Six slower ones hadn't ended, and neither search can find a mechanism that wasn't among its routes.", "On our structures, mostly of non-metals, VASP's single points repeated 133 of r²SCAN+rVV10's barriers to 0.008 eV on average (1% of their mean size), and 159 reaction energies to 0.012 eV (1%). A finer k-mesh moved such values by under 0.01 eV on average (under 1%), and by 0.17 eV at most.", "Energies are electronic ones, extrapolated to no smearing, with no zero-point, thermal or entropy terms and no spin–orbit coupling. They hold for this slab and coverage, and the slab's size wasn't varied for this case."], "reacting_bonds": {"site_and_mechanism": "GeH₃ goes to a surface Si atom and H to the other", "bonds_to_form": ["Ge145–Si12", "H146–Si11"], "bonds_to_break": ["Ge145–H146"]}, "outcome": "One saddle was found on the path.", "values": [{"quantity": "barrier", "definition": "The energy of the saddle less that of the path's start.", "eV": {"r²SCAN+rVV10": 0.35, "HSE06-D3(BJ)": 0.36, "rev-vdW-DF2": 0.39, "RPBE": 0.39}, "agreement": "The slab's 3 methods with dispersion span 0.04 eV, or 11% of r²SCAN+rVV10's value.", "zero_point_term_to_add_eV": {"r²SCAN+rVV10": -0.03}}, {"quantity": "saddle's energy from the gas", "definition": "The energy of the saddle less that of the reactants apart. It's negative where the saddle lies below the gas's level.", "eV": {"r²SCAN+rVV10": -0.06, "HSE06-D3(BJ)": -0.14, "rev-vdW-DF2": 0.03, "RPBE": 0.4}, "agreement": "The slab's 3 methods with dispersion lie on both sides of zero, and span 0.17 eV. RPBE, without dispersion, has the opposite sign to r²SCAN+rVV10.", "zero_point_term_to_add_eV": {"r²SCAN+rVV10": 0.0}}, {"quantity": "reverse barrier", "definition": "The energy of the saddle less that of the path's end.", "eV": {"r²SCAN+rVV10": 2.28, "HSE06-D3(BJ)": 2.26, "rev-vdW-DF2": 2.13, "RPBE": 2.12}, "agreement": "The slab's 3 methods with dispersion span 0.15 eV, or 7% of r²SCAN+rVV10's value.", "zero_point_term_to_add_eV": {"r²SCAN+rVV10": -0.05}}, {"quantity": "adsorption energy", "definition": "The energy of the path's start less that of the reactants apart. It's negative where the gas binds, before it reacts. Only places near the reacting sites were searched.", "eV": {"r²SCAN+rVV10": -0.41, "HSE06-D3(BJ)": -0.5, "rev-vdW-DF2": -0.35, "RPBE": 0.01}, "agreement": "The slab's 3 methods with dispersion agree on the sign, and span 0.15 eV, or 37% of r²SCAN+rVV10's value.", "zero_point_term_to_add_eV": {"r²SCAN+rVV10": 0.03}}, {"quantity": "reaction energy", "definition": "The energy of the path's end less that of the reactants apart. It's negative where the step releases energy. The product is the minimum in which this path ends, and may not be the lowest.", "eV": {"r²SCAN+rVV10": -2.34, "HSE06-D3(BJ)": -2.4, "rev-vdW-DF2": -2.1, "RPBE": -1.72}, "agreement": "The slab's 3 methods with dispersion agree on the sign, and span 0.30 eV, or 13% of r²SCAN+rVV10's value. RPBE, without dispersion, has the same sign as r²SCAN+rVV10.", "zero_point_term_to_add_eV": {"r²SCAN+rVV10": 0.06}}], "rate_constants": {"about": "log₁₀ of rates in s⁻¹ over one saddle at one site, by harmonic transition-state theory. Each takes its method's energies, and r²SCAN+rVV10's quantum vibrations of the atoms that the zero-point terms cover, with those under 50 cm⁻¹ raised to that. The spread is that of the methods with dispersion. It isn't the whole error, since tunnelling, other paths, anharmonic motion and the other atoms' entropy are left out. None is given where a barrier is too low for the theory, or from a molecule that the method binds by under 3kT. They haven't been checked against measurements, and aren't rates of growth or etching.", "tables": [{"of": "From the gas over the saddle. It's for a free site and an ideal gas at 1 Torr, and holds while adsorbed molecules mostly desorb again. None is given where they would mostly fill the site.", "rates": [{"celsius": 400, "log10_per_second": {"r²SCAN+rVV10": 2.8, "HSE06-D3(BJ)": 3.4, "rev-vdW-DF2": 2.1, "RPBE": -0.6}, "spread_in_decades": 1.3}, {"celsius": 600, "log10_per_second": {"r²SCAN+rVV10": 2.9, "HSE06-D3(BJ)": 3.3, "rev-vdW-DF2": 2.4, "RPBE": 0.3}, "spread_in_decades": 0.9}, {"celsius": 800, "log10_per_second": {"r²SCAN+rVV10": 3.0, "HSE06-D3(BJ)": 3.3, "rev-vdW-DF2": 2.5, "RPBE": 0.8}, "spread_in_decades": 0.8}, {"celsius": 1000, "log10_per_second": {"r²SCAN+rVV10": 3.1, "HSE06-D3(BJ)": 3.4, "rev-vdW-DF2": 2.7, "RPBE": 1.2}, "spread_in_decades": 0.7}]}, {"of": "From the path's start over the saddle. The molecule can desorb instead, so this doesn't rank gases by how readily they react.", "rates": [{"celsius": 400, "log10_per_second": {"r²SCAN+rVV10": 9.6, "HSE06-D3(BJ)": 9.5, "rev-vdW-DF2": 9.4, "RPBE": null}, "spread_in_decades": 0.2}, {"celsius": 600, "log10_per_second": {"r²SCAN+rVV10": 10.2, "HSE06-D3(BJ)": 10.1, "rev-vdW-DF2": 10.0, "RPBE": null}, "spread_in_decades": 0.2}, {"celsius": 800, "log10_per_second": {"r²SCAN+rVV10": 10.6, "HSE06-D3(BJ)": 10.5, "rev-vdW-DF2": 10.4, "RPBE": null}, "spread_in_decades": 0.2}, {"celsius": 1000, "log10_per_second": {"r²SCAN+rVV10": 10.8, "HSE06-D3(BJ)": 10.8, "rev-vdW-DF2": null, "RPBE": null}}]}, {"of": "Backwards from the path's end over the saddle.", "rates": [{"celsius": 400, "log10_per_second": {"r²SCAN+rVV10": -3.9, "HSE06-D3(BJ)": -3.8, "rev-vdW-DF2": -2.8, "RPBE": -2.7}, "spread_in_decades": 1.1}, {"celsius": 600, "log10_per_second": {"r²SCAN+rVV10": -0.1, "HSE06-D3(BJ)": 0.0, "rev-vdW-DF2": 0.8, "RPBE": 0.9}, "spread_in_decades": 0.9}, {"celsius": 800, "log10_per_second": {"r²SCAN+rVV10": 2.3, "HSE06-D3(BJ)": 2.4, "rev-vdW-DF2": 3.0, "RPBE": 3.1}, "spread_in_decades": 0.7}, {"celsius": 1000, "log10_per_second": {"r²SCAN+rVV10": 4.0, "HSE06-D3(BJ)": 4.1, "rev-vdW-DF2": 4.6, "RPBE": 4.7}, "spread_in_decades": 0.6}]}]}, "notes": ["HSE06-D3(BJ)'s values are less sure, since the program warned of the surface before the step, the path's start, the saddle and the path's end (dispersion reference change)."], "states": {"about": "All of these are r²SCAN+rVV10's, unless a key names another method. An atom's number is its place in the cell, and a bonded neighbour is any atom within about 1.3 times the sum of the covalent radii, which at a saddle can be a mere contact. Energies count from the surface before the step, with any arriving gas far away. An imaginary wavenumber is from DFT's curvature along a direction that the optimiser's model gave, so its size is a lower limit. Stiff vibrations are the harmonic ones above 1300 cm⁻¹, of the atoms around the reacting bonds alone. Bader's charges are left out where their basins were doubtful, and on a slab with covalent bonds between like atoms, where their signs can mislead. Löwdin's are on another scale, and are too positive by the electrons that their orbitals miss, as their mean shows. A slab's gap and edges are those of the whole thin slab at its k-points, surface states and underside included, so they aren't the material's own. Those points omit Γ, so they can overstate even the slab's gap, and serve only to compare states. Where a molecule has no bound empty level, its LUMO is a state of its box. The dipole is the whole cell's, and is positive where its positive end is on top.", "in_order": [{"state": "the surface before the step", "is": "a minimum", "bonded_neighbours_Å": {"Si11": "Si27 2.32, Si12 2.33, Ge23 2.36", "Si12": "Si11 2.33, Si28 2.38, Si24 2.38"}, "loewdin_charges_e": {"Si11": 0.25, "Si12": -0.13, "mean of all atoms": 0.04}, "gap_eV": {"r²SCAN+rVV10": 0.7, "HSE06-D3(BJ)": 1.08}, "band_edges_from_the_vacuum_eV": {"r²SCAN+rVV10": {"highest_filled": -5.34, "lowest_empty": -4.65}, "HSE06-D3(BJ)": {"highest_filled": -5.5, "lowest_empty": -4.42}}, "dipole_e_Å": -0.27}, {"state": "the arriving gas", "is": "a molecule of GeH₄", "lengths_Å": {"Ge145–H146": 1.52}, "stiff_vibrations_per_cm": [2165, 2175, 2176, 2176], "bonded_neighbours_Å": {"Ge145": "H146 1.52, H149 1.52, H148 1.52, H147 1.52", "H146": "Ge145 1.52"}, "loewdin_charges_e": {"Ge145": 0.39, "H146": -0.04, "mean of all atoms": 0.04}, "homo_lumo_gap_eV": {"r²SCAN+rVV10": 8.5, "HSE06-D3(BJ)": 8.66}}, {"state": "the path's start", "is": "a minimum", "energy_eV": -0.41, "lengths_Å": {"Ge145–Si12": 3.81, "H146–Si11": 1.8, "Ge145–H146": 1.6}, "stiff_vibrations_per_cm": [1760, 2158, 2204, 2221], "bonded_neighbours_Å": {"Si11": "H146 1.80, Si27 2.34, Si12 2.39, Ge23 2.38", "Si12": "Si28 2.38, Si11 2.39, Si24 2.39", "Ge145": "H149 1.51, H148 1.51, H147 1.52, H146 1.60", "H146": "Ge145 1.60, Si11 1.80"}, "loewdin_charges_e": {"Si11": 0.25, "Si12": -0.19, "Ge145": 0.51, "H146": -0.07, "mean of all atoms": 0.04}, "gap_eV": {"r²SCAN+rVV10": 0.72, "HSE06-D3(BJ)": 1.1}, "dipole_e_Å": 0.16}, {"state": "the saddle", "is": "a saddle", "energy_eV": -0.06, "lengths_Å": {"Ge145–Si12": 2.94, "H146–Si11": 1.59, "Ge145–H146": 1.83}, "angles_deg": {"H146–Ge145–Si12": 76, "Ge145–H146–Si11": 119}, "imaginary_wavenumber_per_cm": 224, "stiff_vibrations_per_cm": [1724, 2072, 2140, 2185], "bonded_neighbours_Å": {"Si11": "H146 1.59, Si27 2.34, Si12 2.40, Ge23 2.39, Ge145 2.95", "Si12": "Si28 2.36, Si24 2.37, Si11 2.40, Ge145 2.94", "Ge145": "H148 1.52, H149 1.52, H147 1.54, H146 1.83, Si12 2.94, Si11 2.95", "H146": "Si11 1.59, Ge145 1.83"}, "loewdin_charges_e": {"Si11": 0.23, "Si12": -0.18, "Ge145": 0.5, "H146": -0.05, "mean of all atoms": 0.04}, "gap_eV": {"r²SCAN+rVV10": 0.71, "HSE06-D3(BJ)": 1.08}, "dipole_e_Å": 0.07}, {"state": "the path's end", "is": "a minimum", "energy_eV": -2.34, "lengths_Å": {"Ge145–Si12": 2.37, "H146–Si11": 1.49, "Ge145–H146": 4.03}, "stiff_vibrations_per_cm": [2104, 2126, 2137, 2158], "bonded_neighbours_Å": {"Si11": "H146 1.49, Si27 2.35, Si12 2.40, Ge23 2.39", "Si12": "Si28 2.35, Si24 2.36, Si11 2.40, Ge145 2.37", "Ge145": "H148 1.53, H147 1.53, H149 1.53, Si12 2.37", "H146": "Si11 1.49"}, "loewdin_charges_e": {"Si11": 0.18, "Si12": 0.06, "Ge145": 0.27, "H146": -0.04, "mean of all atoms": 0.04}, "gap_eV": {"r²SCAN+rVV10": 0.73, "HSE06-D3(BJ)": 1.11}, "dipole_e_Å": -0.19}]}, "structures": {"about": "Positions in Å of the reacting groups and the atoms that hold them, with the vacuum along +z. The slab is periodic in its plane, so two bonded atoms may be printed a cell apart. The minima and saddles are r²SCAN+rVV10's.", "the path's start": "Si11 8.66 7.74 14.85; Si12 10.97 7.69 15.45; Ge23 7.81 5.69 14.00; Si24 11.43 5.87 13.97; Si27 7.86 9.73 13.93; Si28 11.43 9.48 13.95; Ge145 8.09 7.87 17.94; H146 7.73 7.81 16.38; H147 6.73 8.00 18.60; H148 8.79 6.57 18.24; H149 8.97 9.10 18.11", "the saddle": "Si11 8.55 7.74 14.92; Si12 10.92 7.69 15.33; Ge23 7.80 5.67 13.99; Si24 11.44 5.83 13.96; Si27 7.85 9.74 13.93; Si28 11.44 9.52 13.93; Ge145 9.29 7.80 17.78; H146 8.05 7.78 16.43; H147 7.97 7.92 18.56; H148 9.91 6.46 18.09; H149 10.09 9.06 18.05", "the path's end": "Si11 8.40 7.74 15.17; Si12 10.80 7.69 15.15; Ge23 7.82 5.73 14.01; Si24 11.43 5.79 13.91; Si27 7.86 9.68 13.96; Si28 11.43 9.57 13.88; Ge145 11.90 7.77 17.26; H146 7.92 7.76 16.58; H147 11.56 9.09 17.95; H148 11.48 6.61 18.15; H149 13.41 7.71 17.04"}, "run_times": ["relaxations with the learned potential PET-MAD and D3(BJ) (144 atoms): 29 s on 8 vCPUs (Intel Xeon).", "r²SCAN+rVV10 relaxation in our DFT code, with the learned potential PET-MAD choosing the steps, 4 runs (144 to 149 atoms): 51 to 98 s each on 16 vCPUs (AMD EPYC).", "r²SCAN+rVV10 single point in our DFT code, with a search for lower electronic states, 7 runs (144 to 149 atoms): 150 to 256 s each on 16 vCPUs (AMD EPYC).", "search for the step's paths with the learned potential PET-MAD and D3(BJ), 2 runs (149 to 163 atoms): 2,344 to 2,755 s each on 16 vCPUs (Intel Xeon).", "r²SCAN+rVV10 relaxation of a molecule in our DFT code, with the learned potential PET-MAD choosing the steps (5 atoms): 18 s on 8 vCPUs (AMD EPYC).", "r²SCAN+rVV10 single point of a molecule in our DFT code, with a search for lower electronic states (5 atoms): 19 s on 8 vCPUs (AMD EPYC).", "r²SCAN+rVV10 search for saddles and their ends in our DFT code, with the learned potential PET-MAD choosing the steps (149 atoms): 655 s on 16 vCPUs (AMD EPYC).", "rev-vdW-DF2 single point of a molecule in our DFT code, with a search for lower electronic states (5 atoms): 11 s on 8 vCPUs (AMD EPYC).", "RPBE single point of a molecule in our DFT code, with a search for lower electronic states (5 atoms): 6 s on 8 vCPUs (AMD EPYC).", "HSE06-D3(BJ) single point of a molecule in our DFT code, with a search for lower electronic states (5 atoms): 16 s on 8 vCPUs (AMD EPYC).", "rev-vdW-DF2 single point in our DFT code, with a search for lower electronic states (144 atoms): 76 s on 16 vCPUs (AMD EPYC).", "RPBE single point in our DFT code, with a search for lower electronic states (144 atoms): 64 s on 16 vCPUs (AMD EPYC).", "HSE06-D3(BJ) single point in our DFT code, with a search for lower electronic states (144 atoms): 23 s on one H200.", "rev-vdW-DF2 single points on 3 structures in our DFT code, with a search for lower electronic states (149 atoms): 234 s on 16 vCPUs (AMD EPYC).", "RPBE single points on 3 structures in our DFT code, with a search for lower electronic states (149 atoms): 196 s on 16 vCPUs (AMD EPYC).", "HSE06-D3(BJ) single points on 3 structures in our DFT code, with a search for lower electronic states (149 atoms): 65 s on one H200.", "r²SCAN+rVV10 force constants by finite differences in our DFT code, 4 runs (144 to 149 atoms): 412 to 830 s each on 16 vCPUs (AMD EPYC).", "r²SCAN+rVV10 force constants by finite differences in our DFT code (5 atoms): 53 s on 8 vCPUs (AMD EPYC)."]}